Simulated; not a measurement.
{"step": "Ir(cod)(Cp)* → Ir(cyclo[CCH2CH2CHCHCH2CH2CH])(Cp)* + H*", "abbreviations": {"cod": "1,5-cyclooctadiene, C8H12", "Cp": "cyclopentadienyl, C5H5"}, "face": "Ir(211)", "about": "Part of a network of reactions for the thermal atomic layer deposition of Ir on itself. The slab was cut from the crystal at rev-vdW-DF2's lattice (a = 3.859 Å), and is 8.5 Å thick, with its lowest 50% of atoms held. It has (111) terraces three atoms wide, between (100) steps. In rev-vdW-DF2's tests of this slab with Cl, CO and an adatom, a finer k-mesh than the energies' moved an energy of adsorption by up to 0.008 eV (0.4%), a wider cell (where the site was the same) by 0.009 eV (0.5%), and more held layers by 0.02 eV (1.2%), where the percentages are of those energies' mean size.", "method": "Plane-wave PAW DFT in our DFT code. rev-vdW-DF2 made the structures and vibrations, from starts that learned potentials proposed, and r²SCAN+rVV10, optB88-vdW and RPBE are single points on those structures. optB88-vdW is close kin to rev-vdW-DF2, so their agreement shows little, and RPBE has no dispersion, so it binds large fragments too weakly. A star marks what is adsorbed. Each fragment is alone in its cell on a clean face, where a film that grows is crowded and rough. Energies are electronic, with no zero-point energy unless they say so. The slab is Ir120, with its lowest 60 atoms held, in a cell of 1.82 nm² by 27.5 Å, with a dipole correction. Its k-mesh is 2×2 shifted for structures and 2×2 shifted for energies, which are extrapolated from a Gaussian smearing of 0.2 eV. Each energy had a search for lower electronic states. rev-vdW-DF2's also tested for a magnet, and the other methods have spin only where it found one. Wavenumbers are with the slab held still, so by the reduced mass the stretch of a bond to one of its atoms is too low, by up to about half where that atom is much the lighter. Reactants and products are each at their lowest found, and apart, from runs that aren't among those timed here. For a metal complex that any cycle doses, a whole silane, H2, O2, O3 and N2O, that is only among the forms in which it lands from the gas. Free molecules and solids were relaxed in rev-vdW-DF2 too, in cells and meshes of their own, and each method has one cutoff for them and the slab. Atoms count as bonded within 1.22 times the sum of their covalent radii plus 0.1 Å, and hollows of different stacking aren't told apart.", "search": "The learned potential PET-MAD began 54 scans and 120 guesses with the bonds half made, and refined the lowest, which it also tried at 72 other places. Another learned potential climbed from 32 copies of the lowest tops. A second search began from a low pose of Ir(cod)(Cp)* that DFT had relaxed. DFT tried 2 of the lowest paths, and a lower one may exist. Moves between sites and conformers are taken to be faster than the step. One calculator jumped between all these structures, which is the likely cause of any warning on its trajectory's energy. This is a second and harder search, whose top is given in place of the first one's.", "known_errors": ["Against 15 barriers of small molecules on Ru, Rh, Ir and NiAl, derived from measurements (three are those of functionals that match molecular beams, one of them RPBE), the mean absolute error was 0.41 eV (46% of the mean size) in rev-vdW-DF2, 0.50 (55%) in r²SCAN+rVV10, 0.35 (39%) in optB88-vdW and 0.16 (18%) in RPBE. On average rev-vdW-DF2 put the 7 from the gas 0.56 eV (77%) too low, the 5 splittings on the surface 0.29 eV (31%) too low and the 3 recombinations 0.28 eV (22%) too high. In rev-vdW-DF2, 29 differences between them of over 0.2 eV (0.87 on average) were 58% off, and 86% had the right sign. So rev-vdW-DF2 missed our pass mark (0.2 eV and 25%, with differences under 50% off and 85% right in sign). RPBE met it. Trends between faces are barely tested. No measured case had a halogen, a precursor or a large ligand, or was on Mo or a silicide.", "In all 26 whole reactions that were checked against tabulated enthalpies (of metal halides, carbonyls and RuO₄), all four methods put the way from the gaseous precursor to the film too far uphill, by a mean 1.6 to 1.9 eV a molecule (47% to 57% of the mean size). Their spread doesn't show this error, and how it's shared among the steps is unknown.", "A random 162 steps were searched again on PET-MAD alone, about three times as hard and from another seed. In rev-vdW-DF2 its top was over 0.1 eV lower (about 14% of a typical barrier) in 24, and that much higher in 11. Only 10 of the lower ones were converged saddles that lead to the products, and those were at most 0.5 eV lower.", "As a test of the program alone, VASP made r²SCAN+rVV10 single points on the same structures for 1099 steps of smaller fragments without spin. Its barriers differed from our DFT code's by a mean 0.004 eV (0.6% of their mean size), and by at most 0.03."], "outcome": "The top is a saddle that was converged on DFT's forces, with a negative curvature along its mode. DFT relaxations from its two sides gave the structures before and after it. Those could stop at 0.05 eV/Å, so either may be a shelf and no true minimum.", "top_above_the_reactants_eV": {"rev-vdW-DF2": 0.23, "r²SCAN+rVV10": 0.24, "optB88-vdW": 0.28, "RPBE": -0.07, "range": "0.35 eV, 171% of their mean size (0.05 eV without RPBE)"}, "top_above_the_free_molecule_eV": {"rev-vdW-DF2": -4.01, "r²SCAN+rVV10": -4.7, "optB88-vdW": -3.77, "RPBE": -0.93, "range": "3.77 eV, 112% of their mean size (0.93 eV without RPBE)", "signs": "agree"}, "reaction_energy_eV": {"rev-vdW-DF2": -1.72, "r²SCAN+rVV10": -1.97, "optB88-vdW": -1.66, "RPBE": -1.98, "range": "0.32 eV, 17% of their mean size (0.31 eV without RPBE)", "signs": "agree"}, "rates": {"about": "By transition-state theory, at kT/h over the highest in free energy of the top and the two sides, with no tunnelling, diffusion or count of equivalent paths. Where two fragments meet, a constant is per site, and is to be multiplied by both coverages. The adsorbate's atoms vibrate harmonically on a rigid slab, with imaginary modes and those under 50 cm⁻¹ raised to that, which understates the entropy of what is loosely bound.", "°C": [200, 300, 400], "forward": {"rev-vdW-DF2_zero_point_change_to_the_top_eV": -0.13, "rev-vdW-DF2_prefactor_over_the_top_at_300_°C_per_s": "9.4e+12", "log10_rate_constant_per_s": {"rev-vdW-DF2": [11.8, 12.1, 12.3], "r²SCAN+rVV10": [11.8, 12.0, 12.2], "optB88-vdW": [11.3, 11.7, 11.9], "RPBE": [13.0, 13.1, 13.1], "range": [1.7, 1.4, 1.2], "range_without_RPBE": [0.5, 0.4, 0.4]}}, "backward": {"rev-vdW-DF2_zero_point_change_to_the_top_eV": 0.01, "rev-vdW-DF2_prefactor_over_the_top_at_300_°C_per_s": "2.6e+12", "log10_rate_constant_per_s": {"rev-vdW-DF2": [-8.5, -4.8, -2.3], "r²SCAN+rVV10": [-11.2, -7.1, -4.2], "optB88-vdW": [-8.4, -4.7, -2.2], "RPBE": [-10.1, -6.2, -3.4], "range": [2.8, 2.4, 2.0], "range_without_RPBE": [2.8, 2.4, 2.0]}}, "from_the_gas": {"about": "Of an ideal gas that is trapped at every collision, and then either leaves or takes this step, on 15 sites a nm².", "collisions_per_site_and_s_at_10_Pa": [4200.0, 3800.0, 3500.0], "log10_chance_per_collision": {"rev-vdW-DF2": [0.0, 0.0, 0.0], "r²SCAN+rVV10": [0.0, 0.0, 0.0], "optB88-vdW": [0.0, 0.0, 0.0], "RPBE": [0.0, -0.1, -0.5], "range": [0.0, 0.1, 0.5], "range_without_RPBE": [0.0, 0.0, 0.0]}}}, "in_rev-vdW-DF2": {"apart": {"Ir(cod)(Cp)*": "Ir to 5 Ir; C to 1 Ir (×5)", "Ir(cyclo[CCH2CH2CHCHCH2CH2CH])(Cp)*": "Ir to 5 Ir; C to 1 Ir (×8)", "H*": "H to 2 Ir"}, "along_the_path": {"before": {"eV_against_the_top_on_the_structures_mesh": -0.07, "parting_C4–H5_Å": 1.16, "bonded": "Ir to 5 Ir; C to 1 Ir (×6)"}, "top": {"eV_against_the_top_on_the_structures_mesh": 0.0, "parting_C4–H5_Å": 1.4, "bonded": "Ir to 5 Ir; C to 1 Ir (×6); H to 1 Ir"}, "after": {"eV_against_the_top_on_the_structures_mesh": -0.4, "parting_C4–H5_Å": 2.19, "bonded": "Ir to 5 Ir; C to 1 Ir (×6); H to 2 Ir"}}, "at_the_top": {"bonds_to_the_slab_Å": {"Ir1–Ir(s)": [2.64, 2.69, 2.78, 2.88, 2.88], "C4–Ir(s)": [2.1], "H5–Ir(s)": [1.79], "C12–Ir(s)": [2.15], "C22–Ir(s)": [2.12], "C24–Ir(s)": [2.16], "C26–Ir(s)": [2.2], "C28–Ir(s)": [2.18]}, "own_bonds_Å": {"Ir1–C2": 2.14, "Ir1–C4": 2.3, "C2–C4": 1.45, "C4–H5": 1.4, "C4–C6": 1.53, "C6–C9": 1.55, "C9–C12": 1.52, "Ir1–C14": 2.16, "C12–C14": 1.5, "C14–C16": 1.56, "C2–C19": 1.52, "C16–C19": 1.55, "C22–C24": 1.52, "C24–C26": 1.48, "C26–C28": 1.45, "Ir1–C30": 2.3, "C22–C30": 1.52, "C28–C30": 1.52}, "bader_charge_e": -0.2, "bader_charges_e": {"Ir1": 0.33, "C2": -0.07, "C4": -0.23, "C6": 0.04, "C9": 0.04, "C12": -0.1, "C14": -0.08, "C16": 0.03, "C19": 0.05, "C22": -0.1, "C24": -0.11, "C26": -0.11, "C28": -0.09, "C30": -0.1}, "work_function_eV": {"clean": 5.53, "with_it": 4.5}, "d_band_centre_of_the_bonded_atoms_when_clean_eV": -2.08, "largest_move_of_a_slab_atom_Å": 0.15, "wavenumbers_cm-1": "726i 66 82 103 121 137 143 150 192 227 238 246 262 296 329 349 358 405 422 440 468 515 538 566 570 596 664 690 707 723 765 771 802 805 815 825 830 857 859 877 894 916 924 941 943 952 966 989 1000 1007 1023 1035 1059 1069 1105 1136 1162 1174 1177 1184 1193 1212 1217 1238 1254 1284 1287 1295 1299 1304 1325 1333 1419 1430 1433 1459 1461 2891 2905 2910 2943 2948 2951 2956 2963 2971 2979 2983 3000 3006 3013 3043 3084", "structure_Å": "Ir1 0.00 0.00 0.99; C2 -0.33 1.51 2.49; H3 0.17 2.43 2.16; C4 -1.66 1.22 2.00; H5 -2.12 2.37 1.34; C6 -2.75 0.71 2.95; H7 -2.46 0.97 3.98; H8 -3.66 1.29 2.74; C9 -3.11 -0.79 2.86; H10 -4.04 -0.94 2.29; H11 -3.33 -1.15 3.89; C12 -2.00 -1.65 2.28; H13 -2.19 -2.72 2.48; C14 -0.60 -1.25 2.65; H15 0.05 -2.13 2.57; C16 -0.36 -0.52 4.00; H17 0.44 -1.05 4.55; H18 -1.25 -0.63 4.64; C19 0.03 0.97 3.86; H20 1.11 1.11 4.00; H21 -0.45 1.58 4.66; C22 2.39 -2.11 1.41; H23 1.70 -2.93 1.64; C24 3.84 -2.36 1.83; H25 4.04 -3.17 2.55; C26 4.38 -1.01 2.10; H27 5.30 -0.85 2.67; C28 3.34 -0.02 1.94; H29 3.42 0.96 2.42; C30 1.99 -0.72 1.88; H31 1.67 -0.77 2.94; Ir(s) -0.30 1.61 -1.38; Ir(s) 0.23 -1.12 -1.38; Ir(s) 2.08 0.73 -0.69; Ir(s) -1.99 -1.59 0.12; Ir(s) -2.47 1.16 0.07; Ir(s) 2.66 -2.01 -0.69; Ir(s) 5.01 -2.90 0.09; Ir(s) 4.48 -0.15 0.08"}}, "notes": ["Whatever has over nine atoms other than H is in a wider cell than the rest. Each energy is taken against its own cell's clean slab.", "In RPBE the top lies below the reactants or the products, so the barrier is only the rise to the higher of those."], "doubts": ["Some of these results are doubtful; see the notes after them."], "notes_on_the_results": {"doubts": ["Ir(cod)(Cp)* has a ring that lies on the slab, and holds its Ir by only one carbon, so it's well on the way to splitting.", "Ir(cyclo[CCH2CH2CHCHCH2CH2CH])(Cp)* has a ring that lies on the slab, and holds its Ir by only one carbon, so it's well on the way to splitting."]}, "run_times": ["a search for a fragment's poses with the learned potential PET-MAD (151 atoms): 9,591 s on 16 vCPUs (Intel Xeon Platinum 8488C).", "a search for a step's saddles with the learned potential PET-MAD, 2 runs (151 atoms): 5,898 to 8,142 s each on 16 vCPUs (AMD EPYC 9755).", "rev-vdW-DF2 search for a saddle and its ends in our DFT code, with the learned potential PET-MAD choosing the steps, 2 runs (151 atoms): 4,859 to 5,206 s each on 16 vCPUs (AMD EPYC 9755, Intel Xeon Platinum 8488C).", "rev-vdW-DF2 relaxation of a slab in our DFT code (120 atoms): 117 s on 16 vCPUs (AMD EPYC).", "rev-vdW-DF2 single point on a slab in our DFT code, with a search for lower electronic states, 3 runs (120 to 151 atoms): 104 to 1,153 s each on 16 vCPUs (AMD EPYC, AMD EPYC 9755).", "r²SCAN+rVV10 single point on a slab in our DFT code, with a search for lower electronic states, 2 runs (120 to 151 atoms): 311 to 673 s each on 16 vCPUs (AMD EPYC, AMD EPYC 9755).", "optB88-vdW single point on a slab in our DFT code, with a search for lower electronic states, 2 runs (120 to 151 atoms): 120 to 218 s each on 16 vCPUs (AMD EPYC, AMD EPYC 9755).", "RPBE single point on a slab in our DFT code, with a search for lower electronic states, 2 runs (120 to 151 atoms): 76 to 167 s each on 16 vCPUs (AMD EPYC, AMD EPYC 9755).", "searches for saddles and their ends with a learned potential, and not DFT (151 atoms): 21 s on one shared H100.", "rev-vdW-DF2 force constants of an adsorbate by finite differences in our DFT code, 6 runs (151 atoms): 1,809 to 3,576 s each on 16 vCPUs (AMD EPYC, AMD EPYC 9755, Intel Xeon 6975P-C)."]}